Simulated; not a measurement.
{"formula": "Ca2NiCuSn4", "space_group": "Amm2", "property": "electric field gradients and quadrupole couplings", "method": {"name": "r²SCAN", "program": "our DFT code", "known_error": "In our tests on 74 crystals, 83 quadrupole couplings of various elements lay typically 10% from the measured ones, and within 25% four times in five, though small ones can be far off."}, "notes": ["The gradients are for atoms at rest. Vzz is the tensor's principal value of largest size. A coupling is the size of eQVzz/h, for the isotope's tabulated quadrupole moment Q (Stone, IAEA, INDC(NDS)-0833, 2021). A site's number counts its element's sites in the structure's order.", "Spin–orbit coupling is left out, which can move the gradients at and beside Sn. In our tests it moved some heavy elements' by next to nothing, and Bi's in Bi₂Se₃ by over half.", "The gradient at Ni is less sure than the known error says. In our repeats of gradients over 0.3 × 10²¹ V/m² that passed our other checks, our DFT code's and VASP's sizes differed by over a quarter at 17 of 48 sites of Ni and 12 of 44 of Ir, against 4% of all others."], "caution": "Some of these results are doubtful; see the notes after them.", "values": {"sites": {"Ca1": {"Vzz_1e21_V_per_m2": 1.21, "asymmetry": 0.47, "isotope": "43Ca", "quadrupole_coupling_size_MHz": 1.2, "highest_NQR_line_MHz": 0.251}, "Ca2": {"Vzz_1e21_V_per_m2": 1.2, "asymmetry": 0.45, "isotope": "43Ca", "quadrupole_coupling_size_MHz": 1.18, "highest_NQR_line_MHz": 0.248}, "Ni": {"Vzz_1e21_V_per_m2": -2.1, "asymmetry": 0.45, "isotope": "61Ni", "quadrupole_coupling_size_MHz": 8.22, "highest_NQR_line_MHz": 4.25}, "Cu": {"Vzz_1e21_V_per_m2": -1.13, "asymmetry": 0.04, "Vzz_axis": "along c (towards a neighbouring Sn)", "isotope": "63Cu", "quadrupole_coupling_size_MHz": 6.02, "highest_NQR_line_MHz": 3.01}, "Sn1": {"Vzz_1e21_V_per_m2": -15.1, "asymmetry": 0.72}, "Sn2": {"Vzz_1e21_V_per_m2": -7.08, "asymmetry": 0.55}, "Sn3": {"Vzz_1e21_V_per_m2": -6.84, "asymmetry": 0.73}, "Sn4": {"Vzz_1e21_V_per_m2": -14.8, "asymmetry": 0.86}}}, "structure": {"cell": {"a": 4.422, "b": 4.426, "c": 19.127}, "sites": [["Ca", "2a", 0, 0, 0], ["Ca", "2b", 0.5, 0, 0.2218], ["Ni", "2a", 0, 0, 0.7902], ["Cu", "2b", 0.5, 0, 0.4398], ["Sn", "2a", 0, 0, 0.3609], ["Sn", "2a", 0, 0, 0.6607], ["Sn", "2b", 0.5, 0, 0.5711], ["Sn", "2b", 0.5, 0, 0.8591]], "relaxed_in": "r²SCAN", "starting_structure": "a calculated one from the Open Quantum Materials Database"}, "ground_state": {"method": "r²SCAN", "program": "our DFT code", "energy_above_hull_meV_per_atom": 16, "magnetic_order": "none"}, "notes_on_the_results": {"notes": ["At Cu, a coarser mesh of k-points changes the gradient by 10%.", "By Löwdin's projections, Cu's d orbitals hold 9.74 electrons, and dxy + dx²−y² − (dxz + dyz)/2 − dz² is 0.00, with z along the axis of Vzz. These counts move charge from anions to cations, so they compare only between sites with like neighbours, and to about 0.03 electron. A positive imbalance makes Vzz more positive, but uneven p orbitals, which aren't counted, often outweigh it.", "At Ca1, Ca2, Ni, Sn1, Sn2, Sn3 and Sn4, a coarser mesh of k-points may change the gradient by up to a quarter, or by 0.04 × 10²¹ V/m² where it is small.", "Where the asymmetry is near 1, Vzz's sign and axis say little."]}, "run_times": {"this_property": ["Our DFT code, r²SCAN single point with electric field gradients, 2 runs (8 atoms): 27 s (1,024 k-points) and 46 s (2,340 k-points) on 16 vCPUs (AMD EPYC).", "Our DFT code, r²SCAN single point (8 atoms, 512 k-points): 44 s on 4 vCPUs (AMD EPYC).", "Together these used 22 vCPU-minutes."]}}